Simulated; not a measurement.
{"formula": "Fe7C3", "space_group": "Pnma", "property": "the elastic constants, and the bulk, shear and Young's moduli", "method": {"name": "small strains, starting from the crystal as relaxed in optB88-vdW", "program": "VASP 6.6.1", "run_in": "optB88-vdW", "as_run": ["VASP strained the relaxed crystal, in optB88-vdW."], "in_general": "The cell is strained slightly along each independent direction, its atoms are relaxed, and the elastic constants are read from the stresses, in the ground state's own method and magnetic order. The moduli are Hill's means for a dense polycrystal at 0 K. They say how a perfect crystal gives at first, and nothing of when it yields or breaks. Our DFT code, VASP or ABINIT gives the forces and stresses, and our own scripts fit the constants to them. Outside our DFT code they also relax the atoms, and they correct VASP's stress for its cutoff."}, "notes": ["VASP strained the relaxed crystal, in optB88-vdW."], "caution": "Some of these results are doubtful; see the notes after them.", "values": {"bulk_modulus_in_GPa": 242, "shear_modulus_in_GPa": 92, "Young's_modulus_in_GPa": 245}, "structure": {"cell": {"a": 4.522, "b": 6.843, "c": 11.701}, "sites": [["Fe", "4c", 0.0825, 0.25, 0.1276], ["Fe", "4c", 0.2755, 0.25, 0.9116], ["Fe", "4c", 0.2957, 0.25, 0.6982], ["Fe", "8d", 0.0632, 0.0639, 0.3079], ["Fe", "8d", 0.2488, 0.5668, 0.015], ["C", "4c", 0.4695, 0.25, 0.0623], ["C", "8d", 0.0411, 0.0259, 0.8535]], "relaxed_in": "optB88-vdW", "starting_structure": "a calculated one from the Materials Project"}, "notes_on_the_results": {"notes": ["Elastic constants in GPa (atoms relaxed under strains of about 2%, x along a and y in the plane of a and b): C₁₁ = 354, C₁₂ = 170, C₁₃ = 171, C₂₂ = 402, C₂₃ = 168, C₃₃ = 412, C₄₄ = 107, C₅₅ = 94.7, C₆₆ = 55.1.", "A polycrystal, by Hill's mean: bulk modulus 242 GPa, shear modulus 92.0 GPa, Young's modulus 245 GPa, Poisson's ratio 0.33.", "A strain moves atoms by up to 0.07 Å, so a constant may depend on the strain's size."]}, "run_times": {"this_calculation": ["The learned potential PET-OMat, finite-difference Hessian to precondition DFT's relaxation, 7 runs (40 atoms): 11 to 13 s each on 4 vCPUs (Intel Xeon), summing to 85 s.", "VASP, optB88-vdW relaxation in a fixed cell for the elastic constants, 7 runs (40 atoms, 280 k-points, spin-polarised): from 5.0 h (3 steps) to 14 h (5 steps) on 32 vCPUs, summing to 60 h.", "VASP, optB88-vdW single point for the elastic constants (40 atoms, 280 k-points, spin-polarised): 2.8 h on 32 vCPUs (Intel Xeon).", "Together these used 2024 vCPU-hours."]}}